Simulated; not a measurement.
{"formula": "Ba3OS2", "space_group": "P-3m1", "property": "lattice thermal conductivity", "of": {"temperature_K": 300}, "method": {"name": "the phonons' Boltzmann equation with three-phonon, four-phonon and isotope scattering, and wave-like tunnelling between branches, on forces from r²SCAN+rVV10", "program": "The DFT code, phono3py 4.13 and FourPhonon 1.3, with our own scripts for the force constants", "known_error": "In our tests near 300 K, some in PBEsol, crystals that were too anharmonic for this method or had imaginary modes came out at 0.3 to 4 times the measured value."}, "notes": ["The crystal is taken as perfectly ordered, and any mixing of its elements on one kind of site, as in a solid solution, would usually lower the conductivity, and greatly if their masses differ widely.", "An element's sites are numbered in the order in which the structure lists them.", "Wavevectors q are in the reciprocal axes of the conventional cell.", "The remaining notes are on the crystal's structure and ground state.", "The gap in r²SCAN+rVV10 is typically 20 to 30% too narrow, by our tests."], "caution": "Some of these results are doubtful; see the notes after them.", "values": {"conductivity_W_per_m_K": null}, "structure": {"cell": {"a": 4.292, "c": 10.61}, "sites": [["Ba", "1a", 0, 0, 0], ["Ba", "2d", "1/3", "2/3", 0.3632], ["O", "1b", 0, 0, 0.5], ["S", "2d", "1/3", "2/3", 0.8182]], "relaxed_in": "r²SCAN+rVV10", "starting_structure": "a calculated one from the Open Quantum Materials Database"}, "ground_state": {"method": "r²SCAN+rVV10", "program": "dft", "energy_above_hull_meV_per_atom": 77, "magnetic_order": "none"}, "notes_on_the_results": {"notes": ["The conductivity isn't settled, since at 300 K the calculated widths of its phonons are on average 9.7% of their frequencies, and we trust this perturbation theory only up to 8%. Without four-phonon scattering, whose calculated rates are unsure once they are so high, the mean width would be 6.2%. The fitted force constants give no imaginary phonon.", "The solution itself came to 1.01 W/(m K), as a mean over directions. That and the figures below may be far off, and count as no values. In our tests, crystals that were too anharmonic mostly came out at 0.4 to 0.9 times their measured conductivities, but CuI at 4 times. The force constants were fitted to the forces in 124 randomly displaced supercells, with Born charges found by perturbation theory with r²SCAN.", "By direction, the solution came to 0.96 W/(m K) in the plane of a and b, and 1.11 along c.", "The heat capacity is 1.40 MJ/(m³ K). In displacements as large as classical thermal motion's, the cubic forces are 19% of the harmonic ones. The strongest bonds set that figure, which says little of a loosely held atom. Over all the modes, most of which carry little heat, the phonons' widths are on average 9.7% of their frequencies, and would be 6.2% without four-phonon scattering. Four-phonon collisions make 26% of the scattering of those that carry the heat.", "Half of the heat is carried by phonons below 53 cm⁻¹, and nine tenths below 199, in a spectrum that reaches 330. Half is carried by free paths of over 4.9 nm, in modes that hold 2.4% of the heat capacity. Half is carried by phonons that are faster than 2.1 km/s, and half by those that live longer than 2.1 ps. These medians follow whichever modes still carry the heat, so more scattering can raise them.", "By frequency, in steps of 25 cm⁻¹ from zero, the shares of the heat are 25, 22, 14, 18, 5, 2, 1, 3, 4 and 2%, with 4% above 250. By branch, counted from the lowest at each wavevector, the first 6 carry 17, 20, 15, 7, 5 and 4%, and the other 12 together 32%.", "These are the 8 modes with the largest shares of the heat on this mesh of 2,023 wavevectors, each with its number of equivalent wavevectors, its frequency, speed and lifetime, and their joint share: branch 3 at q = (0, 0, 1/7), ×2, 18 cm⁻¹, 4.0 km/s, 40 ps, 3.4%; branch 2 at q = (1/17, 0, 1/7), ×6, 15 cm⁻¹, 2.2 km/s, 44 ps, 3.0%; branch 3 at q = (0, 1/17, 1/7), ×6, 30 cm⁻¹, 4.2 km/s, 11 ps, 2.7%; branch 2 at q = (1/17, 0, 0), ×6, 14 cm⁻¹, 2.7 km/s, 19 ps, 2.4%; branch 3 at q = (1/17, 0, 0), ×6, 21 cm⁻¹, 3.9 km/s, 8.6 ps, 2.2%; branch 1 at q = (1/17, 0, 1/7), ×6, 14 cm⁻¹, 1.9 km/s, 35 ps, 1.9%; branch 1 at q = (0, 1/17, 2/7), ×6, 22 cm⁻¹, 2.3 km/s, 30 ps, 1.8%; branch 2 at q = (2/17, 0, 1/7), ×6, 25 cm⁻¹, 2.4 km/s, 22 ps, 1.3%. The modes nearest Γ also stand for the longer waves that the mesh misses, so their shares, and those of the lowest frequencies, depend on the mesh. The four-phonon rates are sampled at random, so the lifetime and share of a mode that is scattered mostly that way can be far off.", "It would be 32% higher without four-phonon scattering, the same with one isotope of each element, and 1% lower by relaxation times, which treat every collision as resisting the flow. Tunnelling between modes gives 22% of it, or 0.22 W/(m K), which is left out of the shares of the heat above. Our own correction for the longest sound waves, which phono3py's mesh samples poorly, gives 6% of the conductivity. In grains of 100 nm, whose walls scatter every phonon, it is 0.90 W/(m K), or 89% as much. That includes 0.22 W/(m K) of tunnelling, which was calculated again with the walls' scattering added to the modes' widths. Of the heat in those grains, tunnelling aside, half is carried below 64 cm⁻¹ and nine tenths below 209, and the lowest three branches carry 46%. With tunnelling, the conductivity within such a grain is 0.89 W/(m K) along a, 0.89 along b and 0.93 along c. Tunnelling isn't calculated again for the mean values without four-phonon scattering and with one isotope of each element, but is held at 0.22 W/(m K).", "By the fitted force constants, the lowest optical mode at Γ is 57 cm⁻¹, moving the atoms mostly perpendicular to c, with 97% of its kinetic energy on Ba (97% on Ba2); and the lowest mode of the waves that double the cell, at A, is 36 cm⁻¹, moving the atoms mostly perpendicular to c, with 88% of its kinetic energy on Ba (45% on Ba2 and 43% on Ba1) and 12% on S. Under 40 cm⁻¹ the fit can be off by tens of cm⁻¹, and can hide a weak instability. A mode can be low because its atoms are heavy, so these shares needn't show which atom is held most loosely.", "At 300 K its phonons are strongly damped. Heat then also shifts their frequencies, which is left out, and can change the value by a third or more.", "A separate calculation of its harmonic spectrum, by frozen waves, found no imaginary mode at its own wavevectors."]}, "run_times": {"this_property": ["Drawing of randomly displaced supercells: 1 s on 4 vCPUs (AMD EPYC).", "r²SCAN+rVV10 single point, 108 runs: from 8 s (18 atoms, 2×2×2 k-mesh) to 18 s (30 atoms, 6 k-points) on 4 vCPUs (AMD EPYC), summing to 22 min.", "r²SCAN+rVV10 single point, 20 runs (30 atoms): from 6 s (8 k-points) to 13 s (2×2×2 k-mesh) on 16 vCPUs (AMD EPYC), summing to 2.5 min.", "r²SCAN DFPT permittivity and Born charges with their ground state (6 atoms, 144 k-points, further k-points of its own for the field's response): 10 s on 16 vCPUs (AMD EPYC).", "phono3py and FourPhonon, phonon Boltzmann transport with three-phonon scattering and randomly sampled four-phonon processes, after a fit of force constants to given forces (6 atoms, 2,023 three-phonon q-points): 2.4 min on 16 vCPUs (AMD EPYC).", "Together these used 2.8 vCPU-hours."]}}